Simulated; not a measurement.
{"what": "the O 1s and In 3d XPS lines at a defect", "defect": "interstitial O", "place": "1.0 Å into the amorphous HfO₂ from interface 1, amorphous In₃GaZn₂O₈ under amorphous HfO₂", "stack": "amorphous HfO₂ on amorphous In₃GaZn₂O₈", "series": ["XPS lines: interstitial O in a stack of amorphous HfO₂ on amorphous In₃GaZn₂O₈, by its depth at interface 1, amorphous In₃GaZn₂O₈ under amorphous HfO₂"], "model": "The clean cell has 260 atoms and is 11.0 × 11.0 Å in the plane. It repeats 14 Å of amorphous In₃GaZn₂O₈ and 12 Å of amorphous HfO₂, with no vacuum. The periodic stack has 14 Å of amorphous In₃GaZn₂O₈ and 12 Å of amorphous HfO₂, with two abrupt interfaces and no hydrogen. Both glasses were melted and quenched together, with walls to keep their cations from mixing, on the learned potential NEP89, and then annealed on the learned potential PET-MAD, while a restraint kept the layers from polarising along the normal. This one was chosen from 8 that r²SCAN relaxed, by their energies, gaps, built-in fields and odd coordinations. It was quenched as InGaZnO₄, and In then replaced half of the Ga, evenly in depth and on the sites with more neighbours. r²SCAN aged it by keeping whichever of 812 local disturbances lowered it, and relaxed its atoms and its period at a fixed area. The glass rearranged on that replacement, with atoms moving by up to 2.3 Å, so a site may have other neighbours than in the InGaZnO₄ stack. The disorder of so small a cell leaves a built-in field of about 0.4 V/nm in the amorphous In₃GaZn₂O₈, in r²SCAN. It is one model of many possible local structures.", "method": "XPS binding energies by ΔSCF in VASP 6.6.1, with plane waves to 420 eV and PAW potentials, in the screened hybrid HSE06, the meta-GGA r²SCAN and the GGA PBEsol, each self-consistent. A binding energy is the total energy with one core electron taken from one atom, less the ground state's, with the atoms held. The valence electrons relax about the hole. The hole is spherical and has no spin, and the other core electrons are frozen, so there are no multiplets, spin–orbit splittings, satellites or widths. The structures were relaxed beforehand in our DFT code's HSE06. The runs have the one k-point (¼, ¼, ¼). The electron leaves the cell, and the hole's periodic images are removed by this study's own solution of Komsa and Pasquarello's model, with the layers' calculated optical permittivities. That leaves a lone hole at its nearest interface, with the thick layer on each side going on for ever, and with any layer of under 8.5 Å between them as it is. No layer has free carriers. The defect has the lowest form that a search found near its site, from starts that were built by rule or proposed by learned potentials. It's named as it was built, and its bonds show what it became. Only a few of the added and near atoms have a hole. Most near ones were picked for a bond to an added atom or for the largest change of their potential in our DFT code, so they aren't typical. Each charge has the spin that a search for lower electronic states found in our DFT code, and keeps it with the hole. Of the charges that stayed at the defect, those given are up to three that HSE06 has lowest as the Fermi level crosses the upper half of the gap of amorphous In₃GaZn₂O₈, with the one at its top, and the neutral one of a bare O vacancy. None under −4 was tried, and those over +4 only for some impurities and added protons. The defect's own images are removed by that model too, with static permittivities, and its cell is lined up with the clean stack at the far atoms. The PAW files are Ga_d, Hf_sv_GW, In_d, O and Zn. VASP's warning from BRMIX comes once, as a charged cell's run starts from neutral atoms' densities, and is harmless there. Where mixing didn't settle, a run went on by direct minimisation, and any error from FEXCP is that first try's.", "known_errors": "Against measurements, this study's HSE06 values (r²SCAN's at metals) were off on average by 0.32 eV (28.4%) in 55 shifts of atoms at interfaces or defects (with the right sign in 50 of the 51 of 0.3 eV or more), 0.33 eV (12.1%) in 16 shifts between layers (with the right sign in 16 of the 16 of 0.3 eV or more) and 0.42 eV (42% of a typical shift of 1 eV) in 38 lines counted from another element's or from a metal's Fermi level. Our marks are 25% with nine right signs in ten for each of the first two groups, and 0.5 eV for the third. By those, the first misses. Without GeO₂'s values, whose miss led us to change Ge's PAW file, the first group was 0.29 eV (26.6%) off, and the first misses. 49 more measured values have no calculated one. A measured peak's assignment to a bonding is itself often inferred, and some were measured on another shell, as Ga's and Ge's 3d. Of the shifts in the first two groups, O's 12 were 0.50 eV (32.1%) off; In's 2 were 0.20 eV (41%) off, too small. As a test of the frozen core, HSE06's shifts between gas molecules were set against all-electron ΔSCF in PySCF: O 1s was, on average over 15 shifts, 0.02 eV (1%) off; In 3d was, in one shift, within 0.01 eV (1%). In r²SCAN, a cell of twice the area moved six shifts in three clean stacks by up to 0.04 eV (4% of a shift of 1 eV), and a 4 × 4 mesh of k-points by up to 0.01. A shift between two layers includes this model's interface dipole. Its error can only be judged from the band offsets, which have the functional's own error too. Over this study's defects the size checks average 0.02, 0.03 and 0.07 eV at charges 0, ±1 and ±2 (about 9, 3 and 6% of the initial-state changes), though far-reaching forms have none. At ±3 and ±4, where few have one, the correction for the defect's images averages 0.4 eV (25%). No higher charge has one, so those are the least sure. ", "notes": ["With the defect in charge −2, 4 bonds beyond the defect's own atoms have formed or broken, so the changes include a rearrangement of the stack."], "conventions": "A shift is positive where the binding energy is higher, and counts from a layer's mean line in the clean stack: O 1s and In 3d from that of the amorphous In₃GaZn₂O₈ and O 1s from that of the amorphous HfO₂. A mean line is that of the layer's regular inner atoms, with their mean initial state and the mean screening of up to three of them. A shift's initial-state part is that of the core's Kohn–Sham level in the ground state, and its final-state part is the rest, which comes from how the hole is screened. Where both layers have an element, each atom's shift counts from the layer in which it lies. No shift between the two layers is given, since this model's interface dipole is probably far from a real stack's. Each binding energy is calculated as a difference from the same line in a gas, and put on an absolute scale by the measured O 1s at 539.9 eV in H₂O (as given in Huang, J. Chem. Theory Comput., 20, 7990, 2024). A shift uses no measured value. The valence edge of amorphous In₃GaZn₂O₈ is its bulk's, at the layer's middle in the clean stack, in each functional's own bands, and a crystal's includes spin–orbit coupling. Its distance from this cell's last filled level is our DFT code's, with r²SCAN's for PBEsol. A measurement from the Fermi level is higher by that level's height over the edge. An IAO charge is an atom's charge in our DFT code's intrinsic atomic orbitals, in HSE06, without the hole. Atoms keep their numbers in the clean stack. A depth counts from the plane that divides two layers, which an interface's own atoms can lie on either side of. Interface 1 is amorphous In₃GaZn₂O₈ under amorphous HfO₂. Interface 2 is amorphous In₃GaZn₂O₈ over amorphous HfO₂. Added atoms follow the last. A change is an atom's binding energy with the defect, less its own in the clean stack. Places in Å count from the defect's centre, with z across the layers. A size check is what a cell of twice the area, relaxed again, would add to a line's initial-state part, going by the potential at that atom in our DFT code's HSE06. The values don't include it.", "mean_lines_of_the_clean_stack": [{"line": "In 3d", "layer": "amorphous In₃GaZn₂O₈", "inner_atoms": 18, "of_which_a_hole_counts_in_the_mean": 3, "shift_eV": "the zero", "In 3d binding energy from the valence edge of amorphous In₃GaZn₂O₈, less that of gaseous InCl₃ from the vacuum, eV": {"HSE06": -11.03, "r²SCAN": -10.23, "PBEsol": -9.99}, "standard_deviation_of_their_initial_state_shifts_in_PBEsol_eV": 0.2, "slope_of_the_layer's_initial_state_shifts_along_z_in_PBEsol_eV_per_nm": -0.44, "part of the line that is screening by the other layers, in the continuum model, eV": 0.0}, {"line": "O 1s", "layer": "amorphous In₃GaZn₂O₈", "inner_atoms": 45, "of_which_a_hole_counts_in_the_mean": 3, "shift_eV": "the zero", "O 1s binding energy from the valence edge of amorphous In₃GaZn₂O₈, eV": {"HSE06": 527.84, "r²SCAN": 528.68, "PBEsol": 529.04}, "standard_deviation_of_their_initial_state_shifts_in_PBEsol_eV": 0.3, "slope_of_the_layer's_initial_state_shifts_along_z_in_PBEsol_eV_per_nm": -0.44, "part of the line that is screening by the other layers, in the continuum model, eV": 0.0}, {"line": "O 1s", "layer": "amorphous HfO₂", "inner_atoms": 43, "of_which_a_hole_counts_in_the_mean": 3, "shift_eV": "the zero", "standard_deviation_of_their_initial_state_shifts_in_PBEsol_eV": 0.28, "slope_of_the_layer's_initial_state_shifts_along_z_in_PBEsol_eV_per_nm": 0.06, "part of the line that is screening by the other layers, in the continuum model, eV": 0.0}], "the_same_atoms_in_the_clean_stack": [{"atom": "O109", "place": "1.1 Å into the amorphous HfO₂ from interface 1", "bonds_angstrom": {"Hf171": 1.973, "Zn60": 1.999, "Hf147": 2.302}, "bond_angles_degrees": [78, 128, 148], "iao_charge": -0.95, "O 1s shift, eV": {"HSE06": -0.57, "r²SCAN": -0.52, "PBEsol": -0.53}, "parts_of_PBEsol's_shift_eV": {"initial_state": -0.36, "final_state": -0.17}}, {"atom": "In21", "place": "1.2 Å into the amorphous In₃GaZn₂O₈ from interface 1", "bonds_angstrom": {"O85": 2.016, "O227": 2.093, "O82": 2.146, "O213": 2.179, "O237": 2.191}, "iao_charge": 1.2, "In 3d shift, eV": {"HSE06": 0.02, "r²SCAN": 0.02, "PBEsol": 0.05}, "parts_of_PBEsol's_shift_eV": {"initial_state": 0.03, "final_state": 0.02}}], "with_the_defect": [{"charge": "0", "net_spin_moment_mu_B": 0, "Fermi levels at which our DFT code's HSE06 has it lowest of the charges that stayed at the defect, in eV over the valence edge of amorphous In₃GaZn₂O₈ where that layer comes nearest, in a gap of 2.26 eV": [1.11, 1.59], "place": "1.0 Å into the amorphous HfO₂ from interface 1", "new_bonds_angstrom": {"Zn60–O261": 2.12, "O109–O261": 1.45, "Hf171–O261": 2.21}, "broken_bonds_angstrom": {"Zn60–O109": 2.55}, "atoms_with_a_hole": [{"atom": "O261", "which": "added", "place": "1.0 Å into the amorphous HfO₂ from interface 1", "bonds_angstrom": {"O109": 1.448, "Zn60": 2.117, "Hf171": 2.212}, "bond_angles_degrees": [64, 89, 144], "iao_charge": -0.55, "O 1s shift, eV": {"HSE06": 1.76, "r²SCAN": 1.7, "PBEsol": 1.6}, "parts_of_PBEsol's_shift_eV": {"initial_state": 1.62, "final_state": -0.02}, "size_check_eV": 0.01}, {"atom": "O109", "which": "bonded to the added O", "place": "0.9 Å into the amorphous HfO₂ from interface 1", "bonds_angstrom": {"O261": 1.448, "Hf171": 2.054, "Hf147": 2.226}, "bond_angles_degrees": [76, 131, 144], "iao_charge": -0.45, "O 1s shift, eV": {"HSE06": 1.91, "r²SCAN": 1.89, "PBEsol": 1.84}, "parts_of_PBEsol's_shift_eV": {"initial_state": 1.59, "final_state": 0.25}, "change_eV": {"HSE06": 2.48, "r²SCAN": 2.42, "PBEsol": 2.37}, "parts_of_PBEsol's_change_eV": {"initial_state": 1.95, "final_state": 0.42}, "size_check_eV": 0.0}, {"atom": "In21", "which": "2.9 Å from the defect's centre", "place": "1.1 Å into the amorphous In₃GaZn₂O₈ from interface 1", "bonds_angstrom": {"O85": 2.024, "O227": 2.131, "O82": 2.143, "O237": 2.161, "O213": 2.203}, "iao_charge": 1.2, "In 3d shift, eV": {"HSE06": -0.02, "r²SCAN": -0.02, "PBEsol": -0.01}, "parts_of_PBEsol's_shift_eV": {"initial_state": 0.0, "final_state": -0.01}, "change_eV": {"HSE06": -0.04, "r²SCAN": -0.04, "PBEsol": -0.06}, "parts_of_PBEsol's_change_eV": {"initial_state": -0.03, "final_state": -0.03}, "size_check_eV": 0.02}], "near_atoms_angstrom": {"O261": [0.0, 0.0, 0.0], "O109": [1.2, 0.81, -0.05], "Zn60": [-1.1, 1.63, -0.79], "Hf171": [1.6, -0.56, 1.42], "O255": [-1.31, 0.51, 2.44], "O190": [0.02, -1.96, 2.19], "In21": [-1.53, -1.36, -2.12], "O182": [2.54, -1.45, -0.67], "O72": [-2.73, 1.38, 0.12], "O237": [0.01, -2.73, -1.47], "O259": [0.14, 2.34, -2.15], "O242": [-0.28, 3.17, 0.35], "O82": [0.1, -0.5, -3.22], "Hf147": [1.49, 2.94, -0.65], "O213": [-2.59, 0.57, -2.21], "In15": [1.63, -1.86, -2.53], "O214": [1.52, 0.46, 3.18]}, "PBEsol's initial-state changes of the near atoms' lines, with no hole, eV": {"O109 1s": 1.95, "Zn60 2p": -0.17, "Hf171 4f": 0.08, "O255 1s": -0.02, "O190 1s": -0.05, "In21 3d": -0.03, "O182 1s": -0.11, "O72 1s": -0.13, "O237 1s": -0.05, "O259 1s": 0.17, "O242 1s": 0.1, "O82 1s": -0.04, "Hf147 4f": -0.09, "O213 1s": 0.12, "In15 3d": -0.04, "O214 1s": 0.01}}, {"charge": "−2", "net_spin_moment_mu_B": 0, "Fermi levels at which our DFT code's HSE06 has it lowest of the charges that stayed at the defect, in eV over the valence edge of amorphous In₃GaZn₂O₈ where that layer comes nearest, in a gap of 2.26 eV": [1.6, 2.26], "place": "0.7 Å into the amorphous HfO₂ from interface 1", "new_bonds_angstrom": {"In21–O261": 2.12, "Zn57–O113": 2.14, "Zn60–O261": 1.95, "Hf144–O242": 2.21, "Hf171–O261": 2.08}, "broken_bonds_angstrom": {"Zn60–O242": 3.03, "O129–Hf171": 3.04}, "atoms_with_a_hole": [{"atom": "O261", "which": "added", "place": "0.7 Å into the amorphous HfO₂ from interface 1", "bonds_angstrom": {"Zn60": 1.955, "Hf171": 2.078, "In21": 2.115}, "bond_angles_degrees": [96, 102, 160], "iao_charge": -0.98, "O 1s shift, eV": {"HSE06": -1.48, "r²SCAN": -1.4, "PBEsol": -1.32}, "parts_of_PBEsol's_shift_eV": {"initial_state": -1.08, "final_state": -0.24}}, {"atom": "O109", "which": "2.5 Å from the defect's centre", "place": "1.6 Å into the amorphous HfO₂ from interface 1", "bonds_angstrom": {"Hf171": 1.97, "Hf147": 2.039, "Zn60": 2.085}, "bond_angles_degrees": [91, 102, 134], "iao_charge": -0.85, "O 1s shift, eV": {"HSE06": -1.02, "r²SCAN": -0.96, "PBEsol": -0.9}, "parts_of_PBEsol's_shift_eV": {"initial_state": -0.81, "final_state": -0.09}, "change_eV": {"HSE06": -0.45, "r²SCAN": -0.44, "PBEsol": -0.37}, "parts_of_PBEsol's_change_eV": {"initial_state": -0.45, "final_state": 0.08}}, {"atom": "In21", "which": "bonded to the added O", "place": "0.9 Å into the amorphous In₃GaZn₂O₈ from interface 1", "bonds_angstrom": {"O85": 2.026, "O261": 2.115, "O82": 2.187, "O237": 2.193, "O227": 2.261, "O213": 2.363}, "iao_charge": 1.16, "In 3d shift, eV": {"HSE06": -0.9, "r²SCAN": -0.83, "PBEsol": -0.75}, "parts_of_PBEsol's_shift_eV": {"initial_state": -0.78, "final_state": 0.03}, "change_eV": {"HSE06": -0.93, "r²SCAN": -0.86, "PBEsol": -0.79}, "parts_of_PBEsol's_change_eV": {"initial_state": -0.81, "final_state": 0.02}}], "near_atoms_angstrom": {"O261": [0.0, 0.0, 0.0], "Zn60": [-0.63, 1.82, -0.33], "Hf171": [1.47, 0.29, 1.44], "In21": [-1.12, -0.9, -1.55], "O109": [0.98, 2.13, 0.96], "O237": [0.35, -2.49, -1.19], "O182": [2.69, -0.89, -0.24], "O190": [0.34, -1.39, 2.49], "O82": [0.38, -0.02, -2.88], "O255": [-1.04, 0.97, 2.67], "O72": [-2.4, 1.99, 0.39], "In15": [1.85, -1.43, -2.15], "O213": [-2.45, 1.02, -1.91], "O259": [0.38, 2.85, -1.73], "O85": [-2.76, -1.86, -0.87], "Zn58": [1.31, 1.69, -3.05], "Hf168": [-1.46, -0.9, 3.35]}, "PBEsol's initial-state changes of the near atoms' lines, with no hole, eV": {"Zn60 2p": -0.75, "Hf171 4f": -0.09, "In21 3d": -0.81, "O109 1s": -0.45, "O237 1s": -0.86, "O182 1s": -0.18, "O190 1s": -0.41, "O82 1s": -0.46, "O255 1s": -0.18, "O72 1s": -0.42, "In15 3d": -0.39, "O213 1s": -0.57, "O259 1s": -0.15, "O85 1s": -0.55, "Zn58 2p": -0.27, "Hf168 4f": -0.27}}], "agreement_of_the_functionals_on_the_changes": {"margin": 0.1, "all methods": {"on_each_atom's_sign": {"agree": 3, "disagree": 0, "too_close_to_tell": 1}, "on_each_pair's_order": {"agree": 6, "disagree": 0}}, "r²SCAN against HSE06": {"on_each_atom's_sign": {"agree": 3, "disagree": 0, "too_close_to_tell": 1}, "on_each_pair's_order": {"agree": 6, "disagree": 0}, "mean_difference": 0.005, "mean_absolute_difference_as_percent_of_the_mean_size": 3.6, "mean_absolute_difference_in_changes_between_atoms_as_percent_of_their_mean_size": 3.8}, "PBEsol against HSE06": {"on_each_atom's_sign": {"agree": 3, "disagree": 0, "too_close_to_tell": 1}, "on_each_pair's_order": {"agree": 6, "disagree": 0}, "mean_difference": 0.0225, "mean_absolute_difference_as_percent_of_the_mean_size": 9.0, "mean_absolute_difference_in_changes_between_atoms_as_percent_of_their_mean_size": 8.0}}, "median minutes for one hole on 32 CPUs, with each functional starting from the last one's orbitals": {"PBEsol": 11.7, "r²SCAN": 8.5, "HSE06": 98.3}, "run_times": ["single points of the ground state in VASP, in PBEsol, then r²SCAN, then HSE06, 3 runs (260 to 261 atoms): 8,126 to 9,297 s each on 32 vCPUs (AMD EPYC).", "single points with a core hole in VASP, in PBEsol, then r²SCAN, then HSE06, 17 runs (260 to 261 atoms): 5,359 to 14,204 s each on 32 vCPUs (AMD EPYC, Intel Xeon)."]}